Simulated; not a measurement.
{"formula": "C7H7NO4", "space_group": "Pna2_1", "property": "Bader charges", "method": {"name": "r²SCAN+rVV10, with Bader's analysis of the density", "program": "our DFT code", "known_error": "In our tests on over 100 crystals, our DFT code's and VASP's mean charges of an element differed by 0.01 e in the median, and by about 0.3 e at most, in perchlorates, where our DFT code's match a calculation with all the electrons."}, "notes": ["Sites are numbered by element in the order of the structure's list, and are given only where an element's atoms differ by 0.05 e or more.", "A Bader charge is not an oxidation state: in a salt it's usually smaller, and in an alloy it also counts how the atoms share the space.", "Our own script averages the atoms' charges, and gives any maximum of the density on a bond between two like atoms of a non-metal or metalloid to those atoms.", "The remaining notes are on the crystal's structure and ground state.", "In a crystal of molecules, the gap in r²SCAN+rVV10 was typically 35 to 45% narrower than by G₀W₀ in our tests."], "values": {"mean_charges_e": {"C": 0.27, "H": 0.16, "O": -0.84, "N": 0.35}, "charges_of_unlike_sites_e": {"C1": 0.0, "C2": 0.54, "C3": 0.0, "C4": 0.66, "C5": 0.25, "C6": 0.0, "C7": 0.42, "H1": 0.64, "H2": 0.1, "H3": 0.08, "H4": 0.12, "H5": 0.05, "H6": 0.07, "H7": 0.06, "O1": -1.21, "O2": -1.15, "O3": -0.51, "O4": -0.48}, "mean_basin_volumes_Å3": {"C": 9.4, "H": 5.7, "O": 15.3, "N": 7.4}}, "structure": {"cell": {"a": 13.887, "b": 13.022, "c": 3.87}, "sites": [["C", "4a", 0.0119, 0.1326, 0], ["C", "4a", 0.0198, 0.6598, 0.378], ["C", "4a", 0.0687, 0.8194, 0.6346], ["C", "4a", 0.0648, 0.2954, 0.7507], ["C", "4a", 0.0787, 0.1905, 0.8141], ["C", "4a", 0.085, 0.7156, 0.5737], ["C", "4a", 0.1944, 0.4127, 0.7277], ["H", "4a", -0.0053, 0.5343, 0.1274], ["H", "4a", 0.0253, 0.0518, 0.0416], ["H", "4a", 0.1193, 0.8631, 0.7883], ["H", "4a", 0.1485, 0.6776, 0.6744], ["H", "4a", 0.1614, 0.4623, 0.9218], ["H", "4a", 0.2301, 0.4591, 0.532], ["H", "4a", 0.2455, 0.3605, 0.8495], ["O", "4a", 0.039, 0.5598, 0.3062], ["O", "4a", 0.1216, 0.3542, 0.5457], ["O", "4a", 0.1539, 0.0438, 0.6249], ["O", "4a", 0.2332, 0.1866, 0.5949], ["N", "4a", 0.1609, 0.1372, 0.6693]], "relaxed_in": "r²SCAN+rVV10", "starting_structure": "a measured one from the Crystallography Open Database"}, "ground_state": {"method": "r²SCAN+rVV10", "program": "our DFT code", "energy_above_hull_meV_per_atom": 433, "magnetic_order": "none"}, "run_times": {"this_property": ["Our DFT code, r²SCAN+rVV10 single point with Bader charges (76 atoms, 56 k-points): 36 s on 16 vCPUs (AMD EPYC)."]}}